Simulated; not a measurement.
{"formula": "BaCuZnGa", "space_group": "R3m", "property": "orbital make-up of the electronic states", "method": {"name": "r²SCAN, with Löwdin's projections of the states", "program": "our DFT code", "known_error": "In our tests on 61 crystals, our DFT code and VASP agreed within 0.05 eV on a centre and 1 point on a share nine times in ten, but another choice of orbitals often changes a share by 10 to 60% of itself, and typically moves a centre by 0.1 eV, or by 0.3 for an early metal's d and 0.7 for a metal's p."}, "notes": ["Our DFT code projects the states on free atoms' orbitals, made orthogonal by Löwdin's method, and our own script averages over energy, so counts and shares are approximate.", "A shell's centre is the mean energy of the middle 80% of its filled states, over all its element's atoms, and its marks are the means around their 10% and 90% points. Its count includes its share of the bonds, so a formally empty shell has one too.", "In our tests against measurement (in arXiv:1505.05245 and arXiv:2007.11150), r²SCAN put the d states of Zn and Cd 1.6 to 3.2 eV too high.", "Energies are from the Fermi level, and states are counted down to −12 eV, or −17 for Ba 5p, Zn 3d, Ga 4s and Ga 4p. A shell may have gaps between its marks, so its centre is a mean and needn't be a level. Weight in a distant band can pull a mark far out, and the centre too.", "Densities of states are of both spins, and are converged to about 5%, except beside narrow peaks and in dips. Those at the Fermi level are averaged over about 0.1 eV, so beside a steep edge they take in its tail.", "The rest of the states lies in shells that aren't named, such as most elements' outer s, or in no orbital, as between the atoms. Most metals' empty p shells aren't projected on, so their neighbours' counts and shares take in part of that weight.", "The empty d shell of Ba is projected on for the shares, and not for the counts.", "The d shell of Ba is wide enough to take in part of the neighbours' states, so its weight at the Fermi level can be too high.", "These states are calculated without spin–orbit coupling, which would split Ba 5p."], "values": {"filled_shells": {"Ba 5p": {"electrons_per_atom": 6.0, "centre_eV": -14.19, "lower_mark_eV": -14.4, "upper_mark_eV": -14.0}, "Cu 3d": {"electrons_per_atom": 9.8, "centre_eV": -3.26, "lower_mark_eV": -3.9, "upper_mark_eV": -2.7}, "Zn 3d": {"electrons_per_atom": 10.0, "centre_eV": -7.57, "lower_mark_eV": -7.9, "upper_mark_eV": -7.3}, "Ga 4s": {"electrons_per_atom": 1.6, "centre_eV": -6.37, "lower_mark_eV": -8.8, "upper_mark_eV": -2.1}, "Ga 4p": {"electrons_per_atom": 3.3, "centre_eV": -2.43, "lower_mark_eV": -6.5, "upper_mark_eV": -0.5}}, "states_at_the_fermi_level_per_eV_per_atom": 0.53, "mean_states_per_eV_per_atom_in_ranges_from_the_fermi_level": {"−1.5 to 0 eV": 0.45, "−0.3 to 0 eV": 0.39, "0 to 0.3 eV": 0.69, "0 to 1.5 eV": 0.59}, "shares_at_the_fermi_level_percent": {"Ba 5d": 53, "Ga 4p": 21, "Cu 3d": 4, "Ga 4s": 1, "Zn 3d": 1, "the rest": 21}, "states_at_the_fermi_level_per_eV_per_atom_of_its_element": {"Ba 5d": 1.11, "Cu 3d": 0.086, "Zn 3d": 0.011, "Ga 4s": 0.027, "Ga 4p": 0.44}}, "structure": {"cell": {"a": 4.304, "c": 17.67}, "sites": [["Ba", "3a", 0, 0, 0], ["Cu", "3a", 0, 0, 0.1852], ["Zn", "3a", 0, 0, 0.5115], ["Ga", "3a", 0, 0, 0.8064]], "relaxed_in": "r²SCAN", "starting_structure": "a calculated one from the Alexandria database"}, "ground_state": {"method": "r²SCAN", "program": "our DFT code", "energy_above_hull_meV_per_atom": 47, "magnetic_order": "none"}, "notes_on_the_results": {"notes": ["Within 1.5 eV of the Fermi level the density of states, per eV and atom and averaged over about 0.1 eV, is highest (1.00) at +1.00 eV. It stays above half of that from +0.78 to +1.23 eV. Within 1.5 eV of the Fermi level it is lowest (0.27) at the upper end of that range."]}, "run_times": {"this_property": ["Our DFT code, r²SCAN single point with density of states, 2 runs (4 atoms, 10×10×10 k-mesh, 18×18×18 k-mesh for the density of states): 21 to 23 s each on 16 vCPUs (AMD EPYC).", "Of these, the runs added for the analysis of the shells (methods run: r²SCAN) used 5.6 vCPU-minutes.", "Of these, the runs added for the analysis of the Fermi level (methods run: r²SCAN) used 6.1 vCPU-minutes.", "A calculation may also rest on runs that weren't added for it."]}}